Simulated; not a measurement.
{"formula": "Ca3Mg2V3O12", "space_group": "I4_1/acd", "property": "band gap", "method": {"name": "HSE06, without phonons or spin–orbit coupling", "program": "dft", "known_error": "In our tests on seven magnetic oxides of Ti or V, HSE06's gap was 0.9 to 2.2 eV wider than the measured one."}, "notes": ["HSE06 can hold up moments and open a false gap in a compound that is really a metal, as many with one d electron or a mixed valence are.", "The remaining notes are on the crystal's structure and ground state.", "r²SCAN+U can choose the wrong magnetic order, or give one to a crystal that really has none.", "A U can give moments to a compound with one d electron that really has none, as it does the metal SrVO₃, and VO₂, whose ions really pair.", "With a U, an order of the d orbitals can distort a crystal far more than it really does."], "structure": {"origin_choice": 2, "cell": {"a": 12.381, "c": 12.514}, "sites": [["Ca", "8b", 0, 0.25, 0.125], ["Ca", "16e", 0.1226, 0, 0.25], ["Mg", "16c", 0, 0, 0], ["V", "8a", 0, 0.25, 0.375], ["V", "16e", 0.3733, 0, 0.25], ["O", "32g", 0.0404, 0.0503, 0.6556], ["O", "32g", 0.0543, 0.1544, 0.9698], ["O", "32g", 0.1559, 0.0364, 0.4471]], "relaxed_in": "r²SCAN+U (U = 1 eV on V)", "starting_structure": "a guess, made by putting other elements into another crystal's structure, and relaxing or resizing it with learned potentials"}, "values": {"band_gap_eV": 2.07, "gap_type": "direct", "valence_top_at": "Γ", "conduction_bottom_at": "Γ", "least_direct_gap_eV": 2.07, "sizes_of_the_largest_moments_within_atomic_spheres_μB": {"V": 0.74}}, "ground_state": {"method": "r²SCAN+U", "program": "dft", "energy_above_hull_meV_per_atom": 0, "band_gap_eV": 0.6, "magnetic_order": "ferromagnetic"}, "notes_on_the_results": {"notes": ["Both edges belong to the majority spin.", "The remaining notes are on the crystal's structure and ground state.", "The crystal's relaxation began in space group Ia-3d with 80 atoms in the primitive cell, and didn't keep that symmetry."]}, "run_times": {"this_property": ["HSE06 single point with band energies (80 atoms, 4 k-points, bands at 4 k-points, spin-polarised): 6.4 min on 32 vCPUs (Intel Xeon)."]}}